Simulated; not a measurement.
{"formula": "Pb2SnS3", "space_group": "Imm2", "property": "a calculation that gave no result", "of": {"calculation": "an absorption spectrum with spin–orbit coupling", "settings": {"gap": "HSE06", "wavelength": 589, "thickness": 500}}, "method": {"name": "an absorption spectrum with spin–orbit coupling, for the crystal as relaxed in r²SCAN+rVV10", "program": "dft"}, "notes": ["The remaining notes are on the crystal's structure and ground state.", "The ground state's two gaps alone don't show whether spin–orbit coupling has inverted the bands.", "Without spin–orbit coupling, the gap in r²SCAN+rVV10 of a compound of Pb, Bi or Po can be far wider than the real one, as it is in PbTe and Bi₂Te₃.", "With spin–orbit coupling a gap in r²SCAN+rVV10 is usually too narrow, unless the bands are inverted, so it needn't be nearer the real one than the gap without."], "structure": {"cell": {"a": 5.892, "b": 12.486, "c": 4.178}, "sites": [["Pb", "4d", 0, 0.3328, 0], ["Sn", "2a", 0, 0, 0.0127], ["S", "2b", 0, 0.5, 0.4853], ["S", "4d", 0, 0.1616, 0.4789]], "relaxed_in": "r²SCAN+rVV10", "starting_structure": "a calculated one from the Alexandria database"}, "ground_state": {"method": "r²SCAN+rVV10", "program": "dft", "energy_above_hull_meV_per_atom": 35, "magnetic_order": "none"}, "notes_on_the_results": {"notes": ["With spin–orbit coupling r²SCAN's bands have no gap, against 0.21 eV without it, and a metal's spectrum with the coupling hasn't been set up here."]}, "run_times": {"this_calculation": ["r²SCAN single point, 2 runs (6 atoms): 9 s (64 k-points) and 11 s (243 k-points) on 4 vCPUs (Intel Xeon).", "r²SCAN single point with band energies, 2 runs (6 atoms, 144 k-points): 17 s (bands at 10 k-points) and 32 s (bands at 163 k-points) on 4 vCPUs (Intel Xeon).", "r²SCAN+SOC single point with band energies (6 atoms, 120 k-points, with a search for the band edges over many further k-points): 38 s on 16 vCPUs (Intel Xeon).", "Together these used 15 vCPU-minutes."]}}